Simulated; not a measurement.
{"formula": "NiAuSe2", "space_group": "R-3m", "property": "band gap", "method": {"name": "HSE06, without phonons or spin–orbit coupling", "program": "dft", "known_error": "In our tests HSE06 left no gap in two magnets that are measured to have one of about 1 eV or more."}, "notes": ["The calculation keeps the crystal's symmetry, so it could miss a gap that needs orbitals or charges to order, or atoms to pair.", "The remaining notes are on the crystal's structure and ground state.", "Without a U, r²SCAN can turn an insulating sulfide or selenide with moments into a metal, as r²SCAN did GaV₄S₈ in our tests, though most such metals had no gap in HSE06 either.", "r²SCAN can give a metal moments that are too large, or that the real one lacks, and can choose the wrong order."], "caution": "The crystal's structure or ground state is in some doubt; see the notes after the results.", "values": {"band_gap_eV": 0.0, "sizes_of_the_largest_moments_within_atomic_spheres_μB": {"Ni": 1.16}}, "structure": {"cell": {"a": 3.58, "c": 22.126}, "sites": [["Ni", "3a", 0, 0, 0], ["Au", "3b", 0, 0, 0.5], ["Se", "6c", 0, 0, 0.3906]], "relaxed_in": "r²SCAN", "starting_structure": "a calculated one from the Alexandria database"}, "ground_state": {"method": "r²SCAN", "program": "dft", "energy_above_hull_meV_per_atom": 24, "band_gap_eV": 0.0, "band_gap_with_spin_orbit_eV": 0.0, "magnetic_order": "antiferromagnetic"}, "notes_on_the_results": {"notes": ["The remaining notes are on the crystal's structure and ground state.", "The Ni ions lie on a symmetry axis and, by a rough count from the net moment, may have their d level partly filled, and no run started from a Jahn–Teller distortion that alternates from ion to ion. So r²SCAN could have missed a gap that needs such a distortion, or an order of the orbitals or charges."]}, "run_times": {"this_property": ["HSE06 single point with band energies, 2 runs (8 atoms, 121 k-points, bands at 5 k-points, spin-polarised): 72 to 93 s each on 16 vCPUs (AMD EPYC).", "PBEsol+U single point, 6 runs (8 atoms, 16 k-points, spin-polarised): 6 to 9 s each on 4 vCPUs (AMD EPYC), summing to 44 s.", "PBEsol+U search for the lowest filling of the orbitals (8 atoms, 16 k-points, spin-polarised, light settings): 7 s on 4 vCPUs (AMD EPYC).", "Together these used 47 vCPU-minutes."]}}